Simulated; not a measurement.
{"formula": "MgCu5", "space_group": "Cmmm", "property": "optical response and colour of a metal", "method": {"name": "r²SCAN", "program": "dft", "known_error": "In our tests on 21 metals, its reflectance near 633 nm missed the measured one by 4 percentage points in the median, but by 19 to 28 in copper, TiN and AuAl₂, and in an earlier test by 38 in VN."}, "notes": ["The spectrum is that of independent particles, without local fields or spin–orbit coupling. The free electrons' damping isn't calculated, but taken as 0.1 eV. The transitions between bands are smeared by 0.1 eV, and their lifetimes, which would smooth peaks and dips, are left out.", "A reflectance is a flat surface's at normal incidence, and the colour is that of its mirror reflection in daylight. They and ε are means over polarisations. The film is free-standing and has that mean ε, and the sunlight is AM1.5G. The sphere is far smaller than the wavelength, and a value for a range is a mean over photon energy. The dip is the lowest clear local minimum from 390 to 750 nm, and its place is only rough.", "r²SCAN puts the filled d bands of Cu too high, so any transitions from them begin too low, in a true metal by some tenths of an eV.", "The lowest plasmon is taken as the first energy at which ε₁ rises through zero with an ε₂ under 2, or under 5 if that zero is sharp. The strongest peak of energy loss can lie far higher. Over 8 eV ε₁ often grazes zero, so the plasmon can be many eV wide, and another zero could have counted. Its energy hasn't been tested against measurement."], "values": {"unscreened_plasma_energy_of_free_electrons_eV": 8.37, "least_unscreened_plasma_energy_over_polarisations_eV": 8.05, "polarisation_of_plasmon_and_onset": "none, as they are those of the mean ε", "lowest_plasmon_eV": 9.87, "interband_onset_eV": null, "reflectance_percent": {"450 nm": 50, "550 nm": 68, "633 nm": 84, "650 nm": 87}, "permittivity_at_633_nm": {"ε1": -12, "ε2": 4.5}, "dip_in_reflectance": {"wavelength_nm": 410, "reflectance_percent": 44}, "interband_ε2": {"0.5 eV": 58, "0.75 eV": 14, "1 eV": 6.1, "1.25 eV": 4.4, "1.5 eV": 3.2, "2 eV": 3.9, "3 eV": 7.6, "5 eV": 5.7}, "plasmonic_quality_−ε1/ε2_at_633_nm": 2.8, "colour_CIELAB": {"L*": 87, "a*": 4, "b*": 17, "C*": 18}, "sunlight_absorbed_by_an_opaque_piece_percent": 19, "daylight_through_a_10_nm_film_percent": 48, "width_of_hyperbolic_range_eV": 0.0, "absorption_of_a_small_sphere_in_water_um2_per_um3": {"400 to 700 nm": 30, "700 to 1350 nm": 1.0}, "mean_interband_ε2_from_800_to_2500_nm": 12}, "structure": {"cell": {"a": 3.682, "b": 10.939, "c": 3.697}, "sites": [["Mg", "2a", 0, 0, 0], ["Cu", "2c", 0.5, 0, 0.5], ["Cu", "4i", 0, 0.3286, 0], ["Cu", "4j", 0, 0.1722, 0.5]], "relaxed_in": "r²SCAN", "starting_structure": "a calculated one from the Alexandria database"}, "ground_state": {"method": "r²SCAN", "program": "dft", "energy_above_hull_meV_per_atom": 48, "magnetic_order": "none"}, "notes_on_the_results": {"notes": ["The free electrons' plasma energy is 8.37 eV (8.5 along a, 8.0 along b and 8.6 along c). With the transitions between bands, the lowest plasmon lies at 9.87 eV, where the mean ε₁ rises through zero and ε₂, with the free electrons' part, is 1.4.", "Up to 8 eV, the mean ε₂ of the transitions between bands has a local peak of 8.5 at 3.4 eV. It is already over 1 at 0.3 eV, the lowest energy that is looked at, so no onset is given. A clear window, in which it stays under 1 just above the plasmon, is looked for only where the plasmon lies under 5 eV.", "The absorption of a small sphere of it in water has no strong, clear peak between 0.5 and 5 eV, but rises to 93 μm² per μm³ by 5 eV. The sphere's plasmon needs ε₁ near −3.5 and a small ε₂."]}, "run_times": {"this_property": ["r²SCAN single point with independent-particle optics (6 atoms, 768 k-points, 80 bands, k·p interpolation between the k-points): 74 s on 4 vCPUs (AMD EPYC)."]}}